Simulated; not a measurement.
{"formula": "ZnV2O6", "space_group": "Pbcn", "property": "large polarons", "method": {"name": "r²SCAN, by Fröhlich's model and Feynman's solution of it, from the band masses, the Born charges and the vibrations at Γ", "program": "dft", "known_error": "In our tests on six simple semiconductors and halides, the electrons' coupling lay within 20% of the value that follows from measurements in five (listed by Devreese, arXiv:cond-mat/0004497) and was half of it in CuCl (whose measured phonon we took from memory), and holes, edges of d or f bands and compounds of Pb, Bi or Po weren't tested."}, "notes": ["Masses are in electron masses, at the polar phonons' energy from each band edge, and α is the Fröhlich coupling. The model leaves out short-range forces, which can trap a carrier whatever its α.", "Here k is in the reciprocal vectors of the cell that is given.", "The remaining notes are on the crystal's structure and ground state.", "In our tests on thirteen oxides of pentavalent V, the gap in r²SCAN was from 13% narrower than the measured one to 30% wider, and more often wider."], "caution": "Some of these results are doubtful; see the notes after them.", "structure": {"cell": {"a": 13.515, "b": 5.589, "c": 4.778}, "sites": [["Zn", "4c", 0, 0.188, 0.25], ["V", "8d", 0.1627, 0.3158, 0.7464], ["O", "8d", 0.0837, 0.1247, 0.5988], ["O", "8d", 0.0984, 0.3997, 0.0516], ["O", "8d", 0.2467, 0.3644, 0.4046]], "relaxed_in": "r²SCAN", "starting_structure": "a calculated one from the Materials Cloud three-dimensional crystals database, as copied in the data set Massive Atomic Diversity"}, "values": {"electron_frohlich_coupling": 3.21, "electron_polaron_binding_meV": 241, "electron_polaron_mass_m_e": 11, "hole_frohlich_coupling": null, "hole_polaron_binding_meV": null, "hole_polaron_mass_m_e": null, "mean_longitudinal_polar_phonon_meV": 72}, "ground_state": {"method": "r²SCAN", "program": "dft", "energy_above_hull_meV_per_atom": 10, "magnetic_order": "none"}, "notes_on_the_results": {"notes": ["ε∞ is 6.56 and ε₀ is 26.6, and 1/ε∞ − 1/ε₀, as a mean over directions, is 0.115. The longitudinal polar modes that screen most lie between 37 and 113 meV. One mean stands for them only roughly.", "Electrons, at a point near k = (0, 0.34, 0): the conductivity mass is 5.5, and α uses ⟨√m⟩² = 3.9. Summed over the polar modes, α is 3.21, and with a mean phonon of 72 meV the length √(ħ/2mω) is 3.7 Å. The polaron is bound by 241 meV, and its mass is 11. So heavy a carrier, with so short a length, may really be a small polaron, which this model doesn't describe.", "Holes, at a point near k = (0.01, 0.16, 0): the conductivity mass is 6.0, and α uses ⟨√m⟩² = 7.3. Summed over the polar modes, α is 4.36, and with a mean phonon of 73 meV the length √(ħ/2mω) is 2.7 Å. The polaron is bound by 339 meV, and its mass is 19. By direction and band, the masses run from about 4.0 to 13 or more, so one mass stands for them only roughly. The polaron's binding and mass are unsure, and α is rough, since the length is too short for a model that treats the crystal as a continuum. The conductivity mass and the polaron's mass are unsure, since they depend on how the band is interpolated and averaged between the calculated directions. None of these numbers for the holes counts as a value, since in r²SCAN another valley at a point near k = (0, 0.41, 0.23), or a flat stretch of the band, lies within 0.05 eV of their edge, and the model leaves that out.", "Each band within 0.12 eV of an edge is calculated out to 0.4 Å⁻¹ from it, and interpolated smoothly between the calculated directions. The conductivity mass is from the carriers' mean squared speed in those bands, by Boltzmann's weights. Their kT is set to two fifths of the phonons' energy, so that a parabolic band's current would be carried at that energy.", "For the coupling and the range of masses, a band is taken as a parabola in each direction, which understates α and the polaron's mass where it flattens further out. Where it doesn't reach the phonons' energy, the parabola is fitted where it comes nearest to that, and is rough. In the coupling, a split-off band counts by its Boltzmann factor at 300 K, or is left out if it's over 0.04 eV away and flat in some direction. A polaron's mass is the conductivity mass times the factor that Feynman's whole solution gives for the ellipsoid that best fits its band.", "The remaining notes are on the crystal's structure and ground state.", "Another structure of this formula, one from the Materials Project in space group C2/m, lies 6 meV per atom below the crystal."]}, "run_times": {"this_property": ["r²SCAN DFPT Γ-point phonons, permittivity and Born charges with their ground state (36 atoms, 40 k-points, further k-points of its own for the field's response): 1.8 min on 16 vCPUs (AMD EPYC).", "r²SCAN single point with band energies, 4 runs (36 atoms, 24 k-points): from 14 s (bands at 37 k-points) to 47 s (bands at 197 k-points) on 16 vCPUs (AMD EPYC), summing to 1.7 min.", "r²SCAN single point with band energies, 2 runs (36 atoms, 24 k-points): 24 s (bands at 1 k-point) and 26 s (bands at 5 k-points) on 4 vCPUs (AMD EPYC).", "Together these used 60 vCPU-minutes."]}}